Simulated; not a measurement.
{"material": "amorphous Si₆₆Zn₃₄ oxide", "nominal_atomic_percent": {"O": 62.41, "Si": 24.81, "Zn": 12.78}, "how_its_cells_were_made": "The learned potential PET-MAD-S 1.6 cooled 6 melts of about 101 atoms (starting temperature 3700 to 4300 K) at 81 to 95 K/ps, with its pressure corrected to DFT's, to 45% of their starting temperature, and then to 300 K in a few ps. VASP, in r²SCAN+rVV10 without spin, then relaxed each glass's atoms and volume at 0 K. Springs kept the hot anions from pairing. So fast a quench leaves more disorder than a real glass has, and the composition may really crystallise or unmix.", "cell": "Number 4 of 6. One cell's values scatter about the glass's.", "atoms_in_the_cell": {"O": 63, "Si": 25, "Zn": 13}, "structure": {"method": "A learned potential's quench, last relaxed in r²SCAN+rVV10 by our DFT code.", "cubic_cell_side_angstrom": 11.183, "positions_angstrom": {"O": [[7.37, 2.38, 2.47], [4.73, 9.38, 1.77], [9.04, 0.37, 1.86], [8.81, 7.74, 6.07], [1.15, 2.66, 6.02], [2.33, 5.35, 4.89], [8.98, 6.24, 8.24], [6.81, 4.31, 0.27], [5.95, 1.5, 5.26], [7.97, 8.3, 2.65], [8.58, 5.85, 1.62], [10.28, 7.19, 3.17], [10.44, 1.1, 8.07], [9.62, 2.43, 10.13], [10.0, 5.16, 10.39], [3.35, 5.84, 9.1], [5.98, 6.59, 1.3], [3.42, 7.48, 4.01], [10.2, 7.73, 9.92], [6.12, 7.06, 5.7], [7.28, 0.88, 0.12], [10.64, 9.37, 0.79], [0.96, 0.24, 1.47], [5.52, 3.11, 9.5], [9.26, 2.82, 5.45], [10.97, 7.7, 7.42], [7.9, 1.64, 7.9], [0.17, 9.89, 8.95], [4.03, 9.42, 8.97], [1.17, 5.4, 7.76], [10.18, 5.38, 6.1], [7.76, 6.6, 10.5], [2.83, 7.17, 6.72], [5.8, 4.68, 4.56], [8.03, 6.03, 4.11], [1.45, 1.88, 3.55], [9.48, 10.07, 7.14], [4.41, 2.42, 7.17], [3.23, 1.03, 5.32], [7.55, 10.06, 5.53], [1.65, 7.73, 9.13], [0.62, 0.25, 5.46], [6.59, 11.02, 2.51], [4.28, 3.15, 3.16], [0.97, 9.18, 2.98], [9.68, 3.62, 7.88], [10.07, 9.4, 4.61], [4.04, 0.61, 2.48], [4.86, 10.04, 4.31], [5.09, 2.31, 0.79], [2.52, 2.36, 1.26], [0.91, 7.59, 4.99], [11.1, 2.63, 1.46], [7.66, 4.83, 6.34], [4.11, 4.56, 0.01], [2.15, 9.07, 0.8], [6.4, 10.62, 9.2], [7.51, 9.44, 0.14], [5.04, 11.05, 7.04], [1.39, 4.7, 10.59], [2.94, 3.21, 9.2], [4.13, 0.86, 9.27], [8.98, 10.82, 9.68]], "Si": [[5.06, 10.59, 2.83], [4.87, 10.73, 8.65], [1.2, 1.76, 1.97], [9.19, 6.44, 9.83], [5.44, 3.59, 11.05], [9.74, 6.76, 6.92], [7.5, 0.96, 1.79], [8.97, 9.34, 5.79], [10.06, 10.75, 8.47], [3.98, 2.14, 1.95], [2.41, 6.98, 5.14], [0.81, 9.79, 1.45], [4.61, 1.19, 6.11], [9.23, 2.17, 8.6], [6.85, 5.75, 5.2], [7.22, 5.83, 0.67], [1.67, 1.41, 5.1], [9.09, 4.1, 6.37], [11.13, 8.35, 3.95], [7.48, 10.73, 10.38], [0.12, 8.28, 8.9], [4.26, 2.39, 8.77], [2.29, 6.54, 8.11], [2.92, 4.58, 10.08], [8.68, 6.86, 2.9]], "Zn": [[2.93, 9.09, 10.34], [7.28, 0.62, 6.42], [0.03, 4.51, 9.01], [3.96, 4.74, 4.14], [11.01, 4.2, 0.48], [8.95, 9.58, 1.55], [9.81, 1.42, 0.5], [10.51, 1.52, 5.95], [3.18, 8.51, 2.5], [6.35, 8.43, 1.32], [1.05, 4.49, 6.02], [5.94, 8.79, 5.12], [6.24, 2.89, 3.86]]}}, "density": {"method": "The volume that VASP's r²SCAN+rVV10 gave after the learned potential's quench.", "known_error": "It was 4% from the measured density (root mean square) in 45 oxide glasses and dense films.", "g_per_cm3": 3.04}, "thermal_conductivity": {"method": "Calculated by the harmonic theory of Allen and Feldman, in r²SCAN+rVV10 without spin, by our plane-wave PAW DFT code. That relaxed the cell's atoms again at its volume, to 0.003 eV/Å, and found its force constants by perturbation theory, at 500 eV and Γ. They were interpolated to 4×4×4 wavevectors, with the long-ranged forces of the Born charges. A mode's diffusivity sums its couplings to the others by the heat flux, and we gave that sum's delta function a Gaussian's standard deviation of 1.4 meV, which is four spacings of the lower half of the modes. The modes have Bose–Einstein statistics, and the structure is frozen at every temperature. Anharmonicity, the long free paths of sound waves, any electrons' heat and a film's interfaces are left out.", "known_error": "It usually reads low, and it failed its check on films. For about 55 bulk oxide glasses at room temperature, it gave a median 0.8 of the measured value, and 0.65 to 1.1 for eight in ten. About a quarter of those were measured as diffusivities, which we multiplied by our own heat capacities. For 19 oxide and nitride films the median was 0.8 too, but that range was 0.5 to 1.6, and it predicted the changes between one laboratory's films no better than assuming none. In–Zn and In–Ga–Zn oxides read 0.45 to 0.75, and no oxide of Hf or Zr could be checked. Other temperatures are nearly unchecked, and the cold values can be much lower still, as Si₃N₄'s was at 100 K.", "at_300_k_w_per_m_k": 0.671, "along_x_y_and_z_at_300_k_w_per_m_k": [0.649, 0.678, 0.686], "by_temperature_w_per_m_k": {"100 K": 0.362, "150 K": 0.482, "200 K": 0.565, "250 K": 0.625, "300 K": 0.671, "400 K": 0.736, "500 K": 0.778, "600 K": 0.805}}, "dielectric_response": {"method": "Perturbation theory in r²SCAN+rVV10 by our DFT code, on a shifted 2×2×2 mesh, with the ions' part from the harmonic modes at Γ. One soft mode can dominate that part in a cell.", "known_error": "These weren't themselves checked against measurements. In 356 oxide cells both constants were a median 2% above those of a method in VASP, whose static constant erred by about 25% against measured oxides. That one was 1.6 to 1.8 times too high for five of nine films with much La or Zr, and only 0.4 to 0.6 of the four highest measured constants, those of Nb₂O₅, SrTa₂O₆, LaLuO₃ and a bismuth borate.", "electronic_dielectric_constant": 2.51, "static_dielectric_constant": 6.36, "mean_born_charges_e": {"O": -1.66, "Si": 3.17, "Zn": 1.97}}, "run_times": ["r²SCAN+rVV10 relaxation, perturbation theory with a field and Allen–Feldman sums in our DFT code (101 atoms): 527 s on 16 vCPUs (AMD EPYC)."]}